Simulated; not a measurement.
{"formula": "KBO2", "space_group": "R-3c", "property": "formation and cohesive energy", "units": {"formation energy": "eV per atom", "cohesive energy": "eV per atom"}, "notes": ["The measured volume is a single paper's, mostly at room temperature, and other papers' can differ from it by 1 or 2%.", "These energies are for 0 K, without zero-point motion, and without spin–orbit coupling unless their method names it.", "The starting structure is a measured one from the Crystallography Open Database, with 24 atoms in the primitive cell.", "A method without structure_from relaxed the crystal itself. Its time sums all of its runs on this crystal, with any search of magnetic orders. A method with structure_from starts from that ground state, whose runs its time leaves out, and so does one with relaxed_again_from, which then relaxes the crystal by its own method. Runs on elements and free atoms, which many crystals share, are mostly left out too. Machines differ, so like runs' times can differ severalfold. K-points are counted before symmetry."], "calculated": {"learned potentials": [{"method": "MACE-MPA-0 (a learned potential that was trained on PBE), at its own relaxed structure and not DFT's", "program": "UPET 0.3.1; MACE 0.3.16; ASE 3.30", "values": {"formation energy": -2.267}, "vCPU_hours": 0.41, "longest_run": "The learned potentials MACE-MPA-0, PET-MAD, PET-OMat and PET-OMATPES, relaxation in each (52 atoms): 86 s on 4 vCPUs (Intel Xeon)", "time_is_shared_with": ["PET-MAD", "PET-OMATPES", "PET-OMat"]}, {"method": "PET-MAD (a learned potential that was trained on r²SCAN), at its own relaxed structure and not DFT's", "program": "UPET 0.3.1; MACE 0.3.16; ASE 3.30", "values": {"formation energy": -2.484}, "vCPU_hours": 0.41, "longest_run": "The learned potentials MACE-MPA-0, PET-MAD, PET-OMat and PET-OMATPES, relaxation in each (52 atoms): 86 s on 4 vCPUs (Intel Xeon)", "time_is_shared_with": ["PET-OMATPES", "PET-OMat", "MACE-MPA-0"]}, {"method": "PET-OMat (a learned potential that was trained on PBE), at its own relaxed structure and not DFT's", "program": "UPET 0.3.1; MACE 0.3.16; ASE 3.30", "values": {"formation energy": -2.299}, "vCPU_hours": 0.41, "longest_run": "The learned potentials MACE-MPA-0, PET-MAD, PET-OMat and PET-OMATPES, relaxation in each (52 atoms): 86 s on 4 vCPUs (Intel Xeon)", "time_is_shared_with": ["PET-MAD", "PET-OMATPES", "MACE-MPA-0"]}, {"method": "PET-OMATPES (a learned potential that was trained on r²SCAN), at its own relaxed structure and not DFT's", "program": "UPET 0.3.1; MACE 0.3.16; ASE 3.30", "values": {"formation energy": -2.481}, "vCPU_hours": 0.41, "longest_run": "The learned potentials MACE-MPA-0, PET-MAD, PET-OMat and PET-OMATPES, relaxation in each (52 atoms): 86 s on 4 vCPUs (Intel Xeon)", "time_is_shared_with": ["PET-MAD", "PET-OMat", "MACE-MPA-0"]}], "the local density approximation": [{"method": "LDA", "program": "our DFT code", "notes": ["Its PAW files were made for PBE, and in tests two programs' LDA formation energies typically differed by 0.01 eV per atom, and by 0.02 in oxides."], "values": {"formation energy": -2.552}, "volume_above_measured_percent": -8.7, "vCPU_hours": 0.069, "longest_run": "Our DFT code, LDA relaxation (24 atoms, 28 k-points, 7 steps): 15 s on 4 vCPUs (AMD EPYC)"}], "GGAs": [{"method": "BLYP", "program": "our DFT code", "values": {"formation energy": -2.427}, "volume_above_measured_percent": 7.9, "vCPU_hours": 0.1, "longest_run": "Our DFT code, BLYP relaxation (24 atoms, 28 k-points, 7 steps): 16 s on 4 vCPUs (AMD EPYC)"}, {"method": "PBE", "program": "VASP 6.6.1", "values": {"formation energy": -2.297}, "volume_above_measured_percent": 4.3}, {"method": "PBE", "program": "our DFT code", "values": {"formation energy": -2.295}, "volume_above_measured_percent": 4.7, "vCPU_hours": 0.084, "longest_run": "Our DFT code, PBE relaxation (24 atoms, 28 k-points, 10 steps): 19 s on 4 vCPUs (AMD EPYC)"}, {"method": "PBEsol", "program": "our DFT code", "values": {"formation energy": -2.333}, "volume_above_measured_percent": -1.6, "vCPU_hours": 0.07, "longest_run": "Our DFT code, PBEsol single point with band energies (24 atoms, 28 k-points, bands at 44 k-points): 16 s on 4 vCPUs (AMD EPYC)"}, {"method": "PBEsol", "program": "VASP 6.6.1", "values": {"formation energy": -2.337}, "volume_above_measured_percent": -1.7}, {"method": "revPBE", "program": "our DFT code", "values": {"formation energy": -2.192}, "volume_above_measured_percent": 12.2, "vCPU_hours": 0.096, "longest_run": "Our DFT code, revPBE relaxation (24 atoms, 28 k-points, 8 steps): 19 s on 4 vCPUs (AMD EPYC)"}, {"method": "RPBE", "program": "our DFT code", "values": {"formation energy": -2.19}, "volume_above_measured_percent": 13.7, "vCPU_hours": 0.097, "longest_run": "Our DFT code, RPBE relaxation (24 atoms, 28 k-points, 8 steps): 18 s on 4 vCPUs (AMD EPYC)"}], "GGAs with dispersion forces": [{"method": "BEEF-vdW", "program": "VASP 6.6.1", "values": {"formation energy": -2.33}, "volume_above_measured_percent": 6.1}, {"method": "optB86b-vdW", "program": "VASP 6.6.1", "values": {"formation energy": -2.429}, "volume_above_measured_percent": -2.4}, {"method": "optB88-vdW", "program": "VASP 6.6.1", "values": {"formation energy": -2.512}, "volume_above_measured_percent": -2.5}, {"method": "PBE+D3", "program": "our DFT code", "values": {"formation energy": -2.346}, "volume_above_measured_percent": -0.6, "vCPU_hours": 0.069, "longest_run": "Our DFT code, PBE+D3 single point with band energies (24 atoms, 28 k-points, bands at 44 k-points): 18 s on 4 vCPUs (AMD EPYC)"}, {"method": "rev-vdW-DF2", "program": "VASP 6.6.1", "values": {"formation energy": -2.417}, "volume_above_measured_percent": -1.8}, {"method": "revPBE+D3", "program": "our DFT code", "values": {"formation energy": -2.281}, "volume_above_measured_percent": 1.1, "vCPU_hours": 0.072, "longest_run": "Our DFT code, revPBE+D3 single point (24 atoms, 28 k-points, spin-polarised): 14 s on 4 vCPUs (AMD EPYC)"}, {"method": "rVV10", "program": "VASP 6.6.1", "values": {"formation energy": -2.438}, "volume_above_measured_percent": -2.1}, {"method": "vdW-DF-cx", "program": "VASP 6.6.1", "values": {"formation energy": -2.369}, "volume_above_measured_percent": -1.3}, {"method": "vdW-DF2", "program": "VASP 6.6.1", "values": {"formation energy": -2.561}, "volume_above_measured_percent": 2.5}, {"method": "vdW-DF3-opt2", "program": "VASP 6.6.1", "values": {"formation energy": -2.442}, "volume_above_measured_percent": -3.2}, {"method": "BEEF-vdW, with its ensemble's spread", "program": "VASP 6.6.1", "relaxed_again_from": "r²SCAN", "uncertainty_of_the_calculation": {"formation energy": 0.22}, "values": {"formation energy": -2.33}}], "meta-GGAs": [{"method": "LAK", "program": "VASP 6.6.1", "values": {"formation energy": -2.478}, "volume_above_measured_percent": -3.1}, {"method": "MS2", "program": "VASP 6.6.1", "values": {"formation energy": -2.333}, "volume_above_measured_percent": -0.7}, {"method": "revTPSS", "program": "VASP 6.6.1", "notes": ["In our tests this functional took one or more elements, which it isn't run on, to energies that seem too low by over 0.1 eV per atom. A compound could do the same."], "values": {"formation energy": -2.285}, "volume_above_measured_percent": 2.3}, {"method": "r²SCAN", "program": "our DFT code", "values": {"formation energy": -2.467, "cohesive energy": 5.65}, "volume_above_measured_percent": -1.4, "vCPU_hours": 0.099, "longest_run": "Our DFT code, r²SCAN relaxation (24 atoms, 28 k-points, 5 steps): 17 s on 4 vCPUs (AMD EPYC)"}, {"method": "r²SCAN", "program": "VASP 6.6.1", "values": {"formation energy": -2.469, "cohesive energy": 5.63}, "volume_above_measured_percent": -1.6}, {"method": "r²SCAN", "program": "ABINIT 10.8.3", "notes": ["With this program's PAW files, the formation energies of some oxides, nitrides and fluorides lay 0.04 to 0.07 eV per atom from another program's in tests."], "values": {"formation energy": -2.457}, "volume_above_measured_percent": -1.1}, {"method": "r²SCAN+D3", "program": "our DFT code", "values": {"formation energy": -2.497}, "volume_above_measured_percent": -3.7, "vCPU_hours": 0.11, "longest_run": "Our DFT code, r²SCAN+D3 single point (24 atoms, 135 k-points): 19 s on 4 vCPUs (AMD EPYC)"}, {"method": "r²SCAN+D4", "program": "our DFT code", "values": {"formation energy": -2.482}, "volume_above_measured_percent": -2.9, "vCPU_hours": 0.098, "longest_run": "Our DFT code, r²SCAN+D4 single point (24 atoms, 108 k-points): 17 s on 4 vCPUs (AMD EPYC)"}, {"method": "r²SCAN+rVV10", "program": "our DFT code", "values": {"formation energy": -2.499, "cohesive energy": 5.73}, "volume_above_measured_percent": -4.1, "vCPU_hours": 0.14, "longest_run": "Our DFT code, r²SCAN+rVV10 single point (24 atoms, 28 k-points, spin-polarised): 16 s on 4 vCPUs (AMD EPYC)"}, {"method": "SCAN", "program": "VASP 6.6.1", "values": {"formation energy": -2.498}, "volume_above_measured_percent": -2.9}], "hybrid functionals": [{"method": "B3LYP", "program": "our DFT code", "values": {"formation energy": -2.517}, "volume_above_measured_percent": 3.9, "vCPU_hours": 0.49, "longest_run": "Our DFT code, B3LYP relaxation (24 atoms, 3×3×3 k-mesh, 7 steps): 55 s on 16 vCPUs (AMD EPYC)"}, {"method": "HSE06", "program": "our DFT code", "values": {"formation energy": -2.366}, "volume_above_measured_percent": 1.7, "vCPU_hours": 0.42, "longest_run": "Our DFT code, HSE06 relaxation (24 atoms, 3×3×3 k-mesh, 6 steps): 44 s on 16 vCPUs (AMD EPYC)"}, {"method": "HSE06", "program": "VASP 6.6.1", "values": {"formation energy": -2.372}, "volume_above_measured_percent": 0.5}, {"method": "HSE06+D3", "program": "our DFT code", "values": {"formation energy": -2.436}, "volume_above_measured_percent": -4.3, "vCPU_hours": 0.73, "longest_run": "Our DFT code, HSE06+D3 relaxation (24 atoms, 3×3×3 k-mesh, 4 steps): 94 s on 16 vCPUs (Intel Xeon)"}, {"method": "HSEsol", "program": "our DFT code", "values": {"formation energy": -2.412}, "volume_above_measured_percent": -2.9, "vCPU_hours": 0.96, "longest_run": "Our DFT code, HSEsol relaxation (24 atoms, 3×3×3 k-mesh, 5 steps): 2.2 min on 16 vCPUs (AMD EPYC)"}, {"method": "PBE0", "program": "our DFT code", "values": {"formation energy": -2.372}, "volume_above_measured_percent": 1.5, "vCPU_hours": 0.45, "longest_run": "Our DFT code, PBE0 relaxation (24 atoms, 3×3×3 k-mesh, 6 steps): 47 s on 16 vCPUs (AMD EPYC)"}, {"method": "r²SCAN0", "program": "our DFT code", "values": {"formation energy": -2.493}, "volume_above_measured_percent": -2.5, "vCPU_hours": 0.38, "longest_run": "Our DFT code, r²SCAN0 relaxation (24 atoms, 3×3×3 k-mesh, 6 steps): 40 s on 16 vCPUs (AMD EPYC)"}, {"method": "r²SCANh", "program": "our DFT code", "values": {"formation energy": -2.478}, "volume_above_measured_percent": -1.8, "vCPU_hours": 0.4, "longest_run": "Our DFT code, r²SCANh relaxation (24 atoms, 3×3×3 k-mesh, 5 steps): 40 s on 16 vCPUs (AMD EPYC)"}], "the RPA": [{"method": "RPA", "program": "VASP 6.6.1", "structure_from": "r²SCAN", "uncertainty_of_the_calculation": {"formation energy": 0.03}, "notes": ["The RPA's orbitals, r²SCAN's and not PBEsol's, were chosen here partly because they matched measured energies and volumes slightly better, in tests that may have included this crystal."], "values": {"formation energy": -2.52}}], "quantum Monte Carlo and coupled clusters": [{"method": "diffusion Monte Carlo", "program": "QMCPACK 4.4.0; Quantum ESPRESSO 7.5", "structure_from": "r²SCAN", "uncertainty_of_the_calculation": {"cohesive energy": 0.08}, "values": {"cohesive energy": 5.65}}]}, "without_a_value": [{"methods": ["AM05 in VASP"], "why": "It ran, and gave no value of this that we count. Its report says: Elemental O couldn't be calculated in AM05, so there is no formation energy."}, {"methods": ["r²SCAN-L in VASP"], "why": "Our set-up doesn't run it."}, {"methods": ["OFR2 in VASP"], "why": "Our set-up doesn't run it."}, {"methods": ["AFQMC on cohesion, on r²SCAN in our DFT code"], "why": "Our set-up doesn't run it: Its cell has over 96 electrons to be walked, which is too many for the memory that a run is given here, in the larger basis that a cohesive energy needs."}]}